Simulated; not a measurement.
{"formula": "ZnAlF5", "space_group": "C2/c", "property": "electric field gradients and quadrupole couplings", "method": {"name": "r²SCAN", "program": "dft", "known_error": "In our tests on 74 crystals, 83 quadrupole couplings of various elements lay typically 10% from the measured ones, and within 25% four times in five, though small ones can be far off."}, "notes": ["The gradients are for atoms at rest. Vzz is the tensor's principal value of largest size. A coupling is the size of eQVzz/h, for the isotope's tabulated quadrupole moment Q (Stone, IAEA, INDC(NDS)-0833, 2021). A site's number counts its element's sites in the structure's order.", "The remaining notes are on the crystal's structure and ground state.", "The gap of a halide in r²SCAN is typically 25 to 35% too narrow, by our tests."], "values": {"sites": {"Zn": {"Vzz_1e21_V_per_m2": -7.74, "asymmetry": 0.63, "isotope": "67Zn", "quadrupole_coupling_size_MHz": 22.8, "highest_NQR_line_MHz": 6.41}, "Al": {"Vzz_1e21_V_per_m2": 0.61, "asymmetry": 0.55, "Vzz_axis": "along c (towards a neighbouring F)", "isotope": "27Al", "quadrupole_coupling_size_MHz": 2.15, "highest_NQR_line_MHz": 0.614}, "F1": {"Vzz_1e21_V_per_m2": 11.0, "asymmetry": 0.33}, "F2": {"Vzz_1e21_V_per_m2": -8.15, "asymmetry": 0.68}, "F3": {"Vzz_1e21_V_per_m2": 13.3, "asymmetry": 0.04}}}, "structure": {"cell": {"a": 8.154, "b": 6.136, "c": 7.081, "beta": 115.64}, "sites": [["Zn", "4e", 0, 0.5063, 0.25], ["Al", "4a", 0, 0, 0], ["F", "4e", 0, 0.9592, 0.25], ["F", "8f", 0.0154, 0.2931, 0.4834], ["F", "8f", 0.2423, 0.0264, 0.1237]], "relaxed_in": "r²SCAN", "starting_structure": "a calculated one from the Alexandria database"}, "ground_state": {"method": "r²SCAN", "program": "dft", "energy_above_hull_meV_per_atom": 43, "magnetic_order": "none"}, "notes_on_the_results": {"notes": ["By Löwdin's projections, Al's p orbital along the axis of Vzz holds 0.36 electrons, and the two across it 0.36 each on average. These counts move charge from anions to cations, so they compare only between sites with like neighbours, and to about 0.03 electron. In our tests an imbalance of under 0.2 electron followed the gradient poorly."]}, "run_times": {"this_property": ["r²SCAN single point with electric field gradients (14 atoms, 240 k-points): 15 s on 4 vCPUs (AMD EPYC).", "r²SCAN single point (14 atoms, 240 k-points): 17 s on 4 vCPUs (AMD EPYC).", "Together these used 2.1 vCPU-minutes."]}}